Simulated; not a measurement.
{"film": "amorphous In–Zn oxide (In:Zn = 2:1)", "defect": "one H in an oxygen vacancy", "method": "Plane-wave PAW DFT in VASP 6.6.1, with the potentials In_d, Ga_d_GW, Zn, O and H, at 450 eV, in a periodic amorphous cell of about 72 metal atoms, made self-consistent at the one k-point (¼, ¼, ¼). Each run begins with a rough one in PBEsol, which in a charged cell gives a BRMIX warning, as it starts from neutral atoms. Every run is a single point at a structure that r²SCAN relaxed in our DFT code, in a cell that a learned potential had quenched. A defect's structure is a minimum from a search about one site. It needn't be the lowest there, nor its charge the stable one. The cell has one defect for about 100 O, and a uniform background cancels any charge. Its O are matched to the perfect film's by the least movement, which also names any vacant site, and a distance from the defect is from the nearest of that site and its H. r²SCAN and LAK are meta-GGAs, and HSE06 is a screened hybrid. A shift is a core electron's binding energy, as XPS sees it, less its element's mean in the perfect cell. An initial-state shift has no hole, and is that of the depth of r²SCAN's 1s level, for the metals too. A shift with the hole comes from the cost in total energy of taking an electron from one atom's O 1s, In 3d, Ga 2p or Zn 2p shell and out of the cell, while the valence electrons relax, without spin, and the atoms and the other core electrons are held. That cost less the 1s level's depth is set against its mean over eight O, or two atoms of that metal, drawn at random from the perfect cell, and the difference is added to the initial-state shift. A defect's cell is aligned with the perfect one on the levels of the half of the atoms that lie furthest from the defect. The atoms described are any hydroxyl's O, the nearest metal to any H on metal and, where electrons are trapped, the nearby metal or pair of metals whose spheres gain most s electrons in r²SCAN. Beside an H, those must also match the metals that hold the electrons in our DFT code. If that leaves no O or no metal, the most changed one is added, which is that within 4 Å whose 1s level the defect moves most, up or down. In, Ga and Zn count as bonded to O within 2.65, 2.35 and 2.5 Å, and to H within 2.45, 2.2 and 2.25, and H to O within 1.3.", "film's_making": "The film is modelled by 8 cubic, periodic and stoichiometric cells of 168 atoms, with no surface and no hydrogen of their own. A learned potential cooled each from a melt, at 30 K/ps from 1,900 to 700 K, at no pressure. Most compositions were cooled more slowly, but those like this one then tend to crystallise. r²SCAN relaxed the cells to zero pressure, though a cube keeps a shear stress of about 1 GPa, and aged them: it put a vacancy (neutral, and +2) or a proton at each O, or a hydride beside each metal atom, relaxed, undid that and relaxed again, and kept any form that was over 0.04 eV lower with no O–O or metal–metal bond. A wider search can still find lower ones. A sputtered or ALD film isn't made so, and its structure may differ.", "known_errors": "An initial-state shift can have the wrong sign beside a defect: in our first 450 or so defects, r²SCAN's hole added 0.4 to 1.0 eV at a hydroxyl, and took 0.3 to 1.0 eV from a metal with trapped electrons, 0.2 ± 0.1 from a hydride's metal and 0.1 ± 0.2 from an O beside a vacancy. Beside a charged defect that was alone, with no free carriers, the shifts would be roughly 0.2 eV higher for each positive charge and lower for each negative one, which can be 100% of them, and that isn't added. The few drawn atoms leave the zero of the shifts with a hole unsure by about 0.04 eV, or 8% of a shift of 0.5 eV. In five defects' cells, a cutoff of 600 eV or four k-points moved r²SCAN's shifts by at most 0.01 eV, or 2% of their mean size. Between gases, such shifts were within about 5% of those of PySCF with all electrons, though each metal had only two or three gases. No larger cell was tried, and no second code has repeated a film.", "lab_check": "Against hydroxyls' measured O 1s shifts in eight crystalline hydroxides and oxyhydroxides, r²SCAN's were 14% (0.16 eV) off on average, mostly too small, which passes our bar of 25%. LAK's and HSE06's were 12% off. In amorphous InGaZnO₄, ZnGa₂O₄ and ZnAl₂O₄, seven separations of O 1s from a metal's line, less the same in that metal's own oxide, were 92% (0.23 eV) off in r²SCAN, which misses that bar, though the sources themselves scatter by 0.1 to 0.3 eV. The shifts of metal–metal bonds in GaSe and InSe had the right sign and were 33% too small, but are too few for a test. No shift at a vacancy or a hydride was checked.", "series": "XPS shifts: single H atoms in oxygen vacancies in amorphous In–Zn oxide (In:Zn = 2:1)", "cell": {"name": "cell 3, site 156", "atoms_with_no_defect": "In48 Zn24 O96", "side_Å": 13.03, "film's_density_g/cm³": 6.48}, "charge": "+1", "hydrogen_is": "H on metal", "metals_about_the_vacant_site_in_the_perfect_film": "In3Zn", "atoms_within_4_Å_of_the_defect_or_described_below,_by_their_numbers_in_this_cell,_xyz_in_Å": "the vacant site: 0.03 -0.26 -0.22; H 167: 0.00 0.00 0.00; In 44: 0.49 1.49 -1.05; In 21: 0.78 -0.41 1.89; Zn 69: -1.72 -1.60 0.18; O 99: 1.96 0.02 -1.81; O 151: -0.61 -2.67 -1.13; In 31: 0.82 -1.71 -2.33; O 135: -2.70 -0.11 0.90; O 120: -0.96 2.68 0.00; O 111: -0.45 1.14 2.59; O 154: -0.88 -1.88 2.00; Zn 66: -2.63 1.68 0.27; O 148: 2.54 0.82 1.71; O 90: -2.65 -0.74 -2.37; O 163: 2.33 -2.00 1.81; O 144: 2.05 2.80 -0.82; O 157: -0.07 -0.43 -3.87; O 158: -0.09 2.29 -2.92; O 130: 2.46 -2.87 -1.42; Zn 60: -2.48 0.61 2.80", "atoms": [{"line": "O 1s of atom 151", "is": "the most changed O within 4 Å", "neighbours_(and_how_many_O_each_metal_has)": "Zn at 2.02 Å (4 O), In at 2.10 Å (5 O), In at 2.25 Å (6 O), In at 2.28 Å (6 O)", "from_the_defect_Å": 2.65, "in_the_perfect_film": "In at 2.10 Å (5 O), Zn at 2.12 Å (5 O), In at 2.16 Å (5 O), In at 2.20 Å (6 O)", "moved_from_there_Å": 0.15, "initial-state_shift_in_r²SCAN_eV": 0.46, "of_which_the_change_from_the_perfect_film_eV": 0.31, "shift_with_the_hole_eV": {"r²SCAN": 0.39, "LAK": 0.41, "HSE06": 0.39}}, {"line": "In 3d of atom 44", "is": "the nearest metal to an H on metal", "neighbours": "O at 2.05, 2.12, 2.15 and 2.22 Å; H at 1.89 Å; nearest metal In at 3.13 Å", "from_the_defect_Å": 1.89, "in_the_perfect_film": "O at 2.04, 2.10, 2.11, 2.13 and 2.30 Å; nearest metal In at 3.12 Å", "moved_from_there_Å": 0.13, "initial-state_shift_in_r²SCAN_eV": 0.3, "of_which_the_change_from_the_perfect_film_eV": 0.27, "shift_with_the_hole_eV": {"r²SCAN": 0.09, "LAK": 0.1, "HSE06": 0.14}}], "other_atoms_within_4_Å": {"columns": "the atom (and its neighbours), its distance from the defect in Å, its initial-state shift in r²SCAN, and the change in that from the perfect film, in eV", "rows": ["In 21 (5 O and 1 H, was 6 O) 2.08 -0.03 0.39", "Zn 69 (4 O, was 5 O) 2.24 0.14 0.51", "O 99 (In3Zn) 2.52 -0.14 0.17", "In 31 (5 O) 2.68 0.40 0.07", "O 135 (Zn4) 2.84 -0.19 0.19", "O 120 (In3Zn) 2.85 0.22 -0.04", "O 111 (In3Zn) 2.86 -0.47 0.11", "O 154 (In2Zn2) 2.88 0.11 0.24", "Zn 66 (4 O) 3.13 -0.23 0.00", "O 148 (InZn2) 3.16 -0.16 0.09", "O 90 (InZn2) 3.46 -0.71 -0.02", "O 163 (In2Zn2) 3.52 0.23 0.12", "O 144 (In3) 3.57 -0.23 -0.05", "O 157 (In3Zn) 3.66 0.37 -0.12", "O 158 (In3Zn) 3.71 0.47 -0.03", "O 130 (InZn3) 3.76 0.29 -0.18", "Zn 60 (5 O) 3.79 -0.23 0.05"]}, "initial-state_shifts_in_r²SCAN_of_the_cell's_95_O": {"mean_change_from_the_perfect_film_of_the_13_within_4_Å_eV": 0.06, "greatest_eV": {"here": 0.73, "at_the_same_sites_in_the_perfect_film": 0.76}, "number_over_+0.8_eV": {"here": 0, "at_the_same_sites_in_the_perfect_film": 0}}, "rough_addition_to_the_shifts_beside_the_defect_if_it_were_alone,_with_no_background_or_free_carriers,_as_a_point_charge_in_the_film's_calculated_static_permittivity_eV": 0.18, "mean_seconds_for_one_hole_on_16_vCPUs,_with_the_last_two_starting_from_r²SCAN's_orbitals": {"the start in PBEsol": 182, "r²SCAN": 380, "LAK": 401, "HSE06": 1963}, "run_times": ["r²SCAN ground state, with core levels and field gradients, in VASP, 2 runs (168 atoms): 613 to 779 s each on 16 vCPUs (Intel Xeon).", "single points with a core hole in r²SCAN, then LAK, then HSE06, in VASP, 2 runs (168 atoms): 2,468 to 3,384 s each on 16 vCPUs (AMD EPYC, Intel Xeon).", "LAK ground state, with core levels and field gradients, in VASP (168 atoms): 888 s on 16 vCPUs (AMD EPYC).", "HSE06 ground state, with core levels and field gradients, in VASP (168 atoms): 3,088 s on 16 vCPUs (AMD EPYC)."]}